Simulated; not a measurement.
{"formula": "Dy2S3", "space_group": "Pnma", "property": "a U for most anions' p and metals' d shells, and the gap", "method": {"name": "ACBN0, starting from the crystal as relaxed in r²SCAN", "program": "Octopus 16.4; Quantum ESPRESSO 7.5", "run_in": "PBEsol+U by ACBN0", "as_run": ["Octopus calculated a U, less its J, for each shell below, from its own orbitals and occupations by ACBN0, self-consistently in PBEsol, without spin or spin–orbit coupling and with no atom moved."], "by_quantity": ["band gap: PBEsol with ACBN0's U's"], "in_general": "ACBN0 gives most anions' p shells and most metals' filled or filling d shells a U, from their Hartree–Fock energy, self-consistently in PBEsol without spin–orbit coupling. Its orbitals aren't orthogonalised, which can change gaps by 1 eV. A magnet starts from its ground state's order, and its orbitals' states aren't searched. On 67 crystals, four magnetic, our tests missed measured gaps by 0.5 eV on average, and by up to 2.4. Octopus calculates the U's and the bands, and Quantum ESPRESSO checks the gap with the same U's. Our own scripts read the gaps from them.", "caveats": ["Our PAW files hold the 4f electrons of Dy in the core, as those of a trivalent ion, so its 4f moments and levels are left out unless a method treats that shell by name."]}, "notes": ["Octopus calculated a U, less its J, for each shell below, from its own orbitals and occupations by ACBN0, self-consistently in PBEsol, without spin or spin–orbit coupling and with no atom moved.", "The band edges were sought on the k-mesh, and at the ground state's own edges and nearest valleys.", "The 4f electrons of Dy are held in the core, so their levels are left out of the gap.", "The pseudopotential of Dy was made with PBE."], "values": {"band_gap_by_ACBN0_in_eV": 1.63, "mean_U_of_the_most_electronegative_anion's_p_shell_by_ACBN0_in_eV": 5.0}, "structure": {"cell": {"a": 7.303, "b": 3.876, "c": 15.158}, "sites": [["Dy", "4c", 0.1392, 0.25, 0.2049], ["Dy", "4c", 0.2661, 0.25, 0.9575], ["S", "4c", 0.0105, 0.25, 0.3927], ["S", "4c", 0.1521, 0.25, 0.7816], ["S", "4c", 0.377, 0.25, 0.5679]], "relaxed_in": "r²SCAN", "starting_structure": "a measured one from the Crystallography Open Database"}, "notes_on_the_results": {"notes": ["Hubbard U: S1 3p 4.71, S2 3p 5.19 and S3 3p 5.00 eV. No other shell gets one. A state counts towards a U by its share on that shell, so the U is smaller, often by half, where the shell's band mixes with another.", "Band gap: those U's give 1.63 eV (Quantum ESPRESSO, which checks it, gives 1.66 eV). It is indirect, and the least direct one is 1.69 eV. In plain PBEsol, on the same structure, the gap is 0.60 eV."]}, "run_times": {"this_calculation": ["Octopus, PBEsol ACBN0 self-consistent DFT+U ground state with a second run without U (20 atoms, 16 k-points, 24×44×90 real-space grid): 23 min on 16 vCPUs (AMD EPYC)."]}}